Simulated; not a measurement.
{"formula": "FeGa(BO3)2", "space_group": "R-3", "property": "band gap and magnetic moments under pressure", "method": {"name": "r²SCAN+U (U = 2.5 eV on Fe), from cells of slightly less and more volume with the shape and atoms relaxed, at 0 K", "program": "dft", "known_error": "In our tests of r²SCAN on nine mostly stiff crystals without moments, the gap's dE/d ln V was on average 1.0 eV from the measured one and its dE/dP 7 meV per GPa, though a soft crystal's error per GPa can be many times that, and those tests say nothing of a magnet's slopes."}, "notes": ["The remaining notes are on the crystal's structure and ground state.", "In our tests on oxides, the gap in r²SCAN with a U missed measured ones by 0.5 eV on average, and was about as often too wide as too narrow.", "r²SCAN+U can choose the wrong magnetic order, or give one to a crystal that really has none."], "structure": {"cell": {"a": 4.605, "c": 14.382}, "sites": [["Fe", "3a", 0, 0, 0], ["Ga", "3b", 0, 0, 0.5], ["B", "6c", 0, 0, 0.248], ["O", "18f", 0.0046, 0.3012, 0.2486]], "relaxed_in": "r²SCAN+U (U = 2.5 eV on Fe)", "starting_structure": "a calculated one from the Alexandria database"}, "values": {"gap_slope_with_pressure_meV_per_GPa": 13.6, "gap_slope_with_log_volume_eV": -2.7, "least_direct_gap_slope_with_log_volume_eV": -2.54, "log_moment_slope_with_log_volume": 0.01, "hydrostatic_bulk_modulus_GPa": 199}, "ground_state": {"method": "r²SCAN+U", "program": "dft", "energy_above_hull_meV_per_atom": 5, "band_gap_eV": 2.6, "magnetic_order": "antiferromagnetic"}, "notes_on_the_results": {"notes": ["With 2% less and more volume (steps of 0.02 in ln V), and the shape and atoms relaxed, in the same magnetic order, the pressure changes by +4.15 and −3.80 GPa, which is a bulk modulus of 199 GPa. Each 1% of volume changes a by 0.24% and c by 0.53%.", "The r²SCAN+U gap changes by +51 meV when squeezed and by −57 meV when stretched, so dE/d ln V is −2.70 eV and dE/dP is 13.6 meV per GPa.", "The least direct gap changes by +48 meV when squeezed and by −53 meV when stretched, so its dE/d ln V is −2.54 eV and its dE/dP is 12.7 meV per GPa.", "The integral of the spin density's size, which is 0.50 μB per atom, changes by −0.03% when squeezed and by +0.02% when stretched, so d ln m/d ln V is 0.01."]}, "run_times": {"this_property": ["r²SCAN+U relaxation in a fixed cell, 9 runs (20 atoms, 224 k-points, spin-polarised): from 26 s (2 steps) to 46 s (4 steps) on 16 vCPUs (AMD EPYC), summing to 5.8 min.", "r²SCAN+U single point with band energies, 3 runs (20 atoms, 224 k-points, spin-polarised): from 25 s (bands at 109 k-points) to 56 s (bands at 110 k-points) on 16 vCPUs, summing to 1.9 min.", "Together these used 2.0 vCPU-hours."]}}